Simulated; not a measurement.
{"formula": "MoRh6Pt2", "space_group": "C2/m", "property": "Bader charges", "method": {"name": "r²SCAN, with Bader's analysis of the density", "program": "our DFT code", "known_error": "In our tests on over 100 crystals, our DFT code's and VASP's mean charges of an element differed by 0.01 e in the median, and by about 0.3 e at most, in perchlorates, where our DFT code's match a calculation with all the electrons."}, "notes": ["Sites are numbered by element in the order of the structure's list, and are given only where an element's atoms differ by 0.05 e or more.", "A Bader charge is not an oxidation state: in a salt it's usually smaller, and in an alloy it also counts how the atoms share the space.", "Our own script averages the atoms' charges, and gives any maximum of the density on a bond between two like atoms of a non-metal or metalloid to those atoms.", "Electrons between the atoms, as in an electride, count as an atom's unless the density has a maximum there.", "The values leave out spin–orbit coupling."], "structure": {"cell": {"a": 8.585, "b": 3.85, "c": 8.138, "beta": 108.11}, "sites": [["Mo", "2a", 0, 0, 0], ["Rh", "4i", 0.0008, 0, 0.3302], ["Rh", "4i", 0.335, 0, 0.1107], ["Rh", "4i", 0.3382, 0, 0.4485], ["Pt", "4i", 0.3353, 0, 0.7786]], "relaxed_in": "r²SCAN", "starting_structure": "a calculated one from the Alexandria database"}, "values": {"mean_charges_e": {"Mo": 1.15, "Rh": -0.03, "Pt": -0.47}, "charges_of_unlike_sites_e": {"Rh1": 0.0, "Rh2": -0.14, "Rh3": 0.03}, "mean_basin_volumes_Å3": {"Mo": 12.2, "Rh": 13.9, "Pt": 16.0}}, "ground_state": {"method": "r²SCAN", "program": "our DFT code", "energy_above_hull_meV_per_atom": 43, "magnetic_order": "none"}, "notes_on_the_results": {"notes": ["The remaining notes are on the crystal's structure and ground state.", "The crystal lies 43 meV per atom above another structure of this formula, one from our own calculations in space group Fmm2."]}, "run_times": {"this_property": ["Our DFT code, r²SCAN single point with Bader charges (9 atoms, 675 k-points): 14 s on 16 vCPUs (AMD EPYC)."]}}